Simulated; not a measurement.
{"formula": "Y3NiAl3Si2", "space_group": "P-62m", "property": "Bader charges", "method": {"name": "r²SCAN, with Bader's analysis of the density", "program": "our DFT code", "known_error": "In our tests on over 100 crystals, our DFT code's and VASP's mean charges of an element differed by 0.01 e in the median, and by about 0.3 e at most, in perchlorates, where our DFT code's match a calculation with all the electrons."}, "notes": ["A Bader charge is not an oxidation state: in a salt it's usually smaller, and in an alloy it also counts how the atoms share the space.", "Our own script averages the atoms' charges, and gives any maximum of the density on a bond between two like atoms of a non-metal or metalloid to those atoms.", "Electrons between the atoms, as in an electride, count as an atom's unless the density has a maximum there."], "values": {"mean_charges_e": {"Y": 1.55, "Ni": -2.23, "Al": 0.75, "Si": -2.33}, "mean_basin_volumes_Å3": {"Y": 15.4, "Ni": 23.6, "Al": 13.6, "Si": 29.2}}, "structure": {"cell": {"a": 6.848, "c": 4.17}, "sites": [["Y", "3f", 0.4066, 0, 0], ["Ni", "1a", 0, 0, 0], ["Al", "3g", 0.7685, 0, 0.5], ["Si", "2d", "1/3", "2/3", 0.5]], "relaxed_in": "r²SCAN", "starting_structure": "a calculated one from the Open Quantum Materials Database"}, "ground_state": {"method": "r²SCAN", "program": "our DFT code", "energy_above_hull_meV_per_atom": 0, "magnetic_order": "none"}, "run_times": {"this_property": ["Our DFT code, r²SCAN single point with Bader charges (9 atoms, 768 k-points): 27 s on 4 vCPUs (AMD EPYC)."]}}